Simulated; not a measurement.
{"formula": "Ca5Ge2N6", "space_group": "C2/c", "property": "dielectric response", "method": {"name": "r²SCAN perturbation theory, at 0 K", "program": "dft", "known_error": "In our tests against measurements, in r²SCAN, electronic permittivities of main-group and closed-shell compounds were typically 4% too high (65 crystals), and static ones from 20 to 40 were 16% off (20, mostly measured at room temperature)."}, "notes": ["The indices and the reflectance, at normal incidence, hold well below the gap and above the vibrations, and the polarisability is by Clausius and Mossotti's relation. A single permittivity is a mean over directions, and the single index and the reflectance follow from the mean electronic permittivity. The principal indices are listed lowest first, and the birefringence is their spread.", "Tensors have x along a and y in the plane of a and b, and a Born tensor is that of the atom at its site's listed position, with a row for each direction of the field. An element's sites are numbered in the structure's order.", "The listed frequencies are harmonic, at Γ and transverse, with each degenerate set given once. Stability away from Γ wasn't calculated.", "The remaining notes are on the crystal's structure and ground state.", "The gap in r²SCAN is typically 20 to 30% too narrow, by our tests."], "values": {"static_permittivity": 20.6, "electronic_permittivity": 5.12, "ionic_permittivity": 15.5, "refractive_index": 2.26, "principal_refractive_indices": [2.253, 2.254, 2.284], "birefringence": 0.03, "reflectance_below_the_gap": 0.15, "electronic_polarisability_Å3_per_formula_unit": 27.0, "static_permittivity_tensor": [[24.5, 0, 6.8], [0, 16.7, 0], [6.8, 0, 20.7]], "electronic_permittivity_tensor": [[5.21, 0, 0], [0, 5.08, 0], [0, 0, 5.08]], "born_charges_e": [{"site": "Ca1", "mean": 2.44, "tensor": [[2.46, 0, -0.14], [0, 2.08, 0], [-0.11, 0, 2.78]]}, {"site": "Ca2", "mean": 2.35, "tensor": [[2.46, -0.11, -0.1], [-0.12, 2.65, -0.24], [-0.02, -0.2, 1.93]]}, {"site": "Ca3", "mean": 2.27, "tensor": [[2.21, -0.34, 0.15], [-0.37, 1.98, 0.31], [-0.07, 0.24, 2.61]]}, {"site": "Ge", "mean": 2.58, "tensor": [[2.76, -0.09, -0.05], [-0.03, 2.32, -0.6], [-0.07, -0.69, 2.65]]}, {"site": "N1", "mean": -2.82, "tensor": [[-3.36, 0.42, -0.42], [0.3, -2.34, 0.09], [-0.4, 0.18, -2.76]]}, {"site": "N2", "mean": -2.84, "tensor": [[-3.07, -0.35, 0.45], [-0.41, -2.58, 0.22], [0.53, 0.27, -2.86]]}, {"site": "N3", "mean": -2.76, "tensor": [[-2.24, 0.05, 0.04], [0.06, -3.07, 0.06], [0.08, 0.26, -2.97]]}], "infrared_active_frequencies_cm-1": [68, 77, 93, 110, 119, 147, 168, 173, 188, 202, 213, 219, 238, 240, 266, 275, 275, 296, 302, 322, 356, 363, 375, 387, 391, 405, 406, 421, 491, 492, 585, 650, 688, 705, 742, 765], "permittivity_that_each_adds": [0.16, 0.63, 6.03, 0.49, 0.57, 0.03, 0.18, 0.92, 0.01, 0.14, 0.11, 0.15, 0.15, 0.8, 0.01, 0.52, 0.0, 0.62, 0.22, 0.28, 0.96, 0.01, 0.72, 0.01, 0.03, 0.39, 0.05, 0.03, 0.02, 0.44, 0.32, 0.01, 0.32, 0.0, 0.16, 0.02], "other_optical_frequencies_cm-1": [57, 96, 106, 112, 133, 159, 163, 180, 198, 201, 202, 213, 230, 235, 236, 253, 263, 264, 283, 295, 302, 315, 320, 341, 346, 359, 369, 388, 400, 431, 457, 528, 531, 593, 598, 695, 702, 763, 764], "highest_polar_longitudinal_frequency_cm-1": 811}, "structure": {"cell": {"a": 10.171, "b": 6.001, "c": 12.987, "beta": 99.45}, "sites": [["Ca", "4e", 0, 0.1219, 0.25], ["Ca", "8f", 0.0753, 0.2466, 0.0055], ["Ca", "8f", 0.1513, 0.4084, 0.7157], ["Ge", "8f", 0.2199, 0.3731, 0.4201], ["N", "8f", 0.0495, 0.4587, 0.3707], ["N", "8f", 0.1522, 0.0286, 0.6553], ["N", "8f", 0.2284, 0.0482, 0.4363]], "relaxed_in": "r²SCAN", "starting_structure": "a calculated one from the Materials Project"}, "ground_state": {"method": "r²SCAN", "program": "dft", "energy_above_hull_meV_per_atom": 14, "magnetic_order": "none"}, "notes_on_the_results": {"notes": ["Of the 15.5 that the ions add to the mean permittivity, 6.03 comes from the vibration at 93 cm⁻¹ (kinetic energy 66% Ca, 18% Ge and 16% N). The lowest vibration that adds 0.1 or more is at 68 cm⁻¹ (58% Ca, 30% Ge and 12% N), and adds 0.16. The polar vibrations' mean frequency, weighted by what each adds and taken over inverse squares, is 123 cm⁻¹.", "The lowest optical vibration's kinetic energy is 67% Ca, 20% Ge and 13% N, and the highest one's 93% N.", "The structure's symmetry forbids piezoelectricity.", "The remaining notes are on the crystal's structure and ground state.", "The crystal lies 14 meV per atom above another structure of this formula, one built by analogy with a form of Ca₅Si₂N₆, in space group C2/m."]}, "run_times": {"this_property": ["r²SCAN DFPT Γ-point phonons, permittivity and Born charges with their ground state (26 atoms, 50 k-points, further k-points of its own for the field's response): 88 s on 16 vCPUs (AMD EPYC)."]}}